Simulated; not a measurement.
{"formula": "Sc2IrGa", "space_group": "Fm-3m", "property": "Mössbauer parameters", "of": {"nucleus": "193Ir"}, "method": {"name": "r²SCAN", "program": "dft", "known_error": "In our tests its isomer shifts missed 7 measured ones by 0.12 mm/s on average, of a range of 2.5, but none was in an alloy."}, "notes": ["The parameters are for atoms at rest. They are calculated with harder PAW data than usual. Velocities are for the γ ray of 73 keV.", "The isomer shift is against Ir metal, from the density at the nucleus by a straight line that is fitted to the measured shifts of 7 sites. So few sites make the known error itself unsure, and five of them are complex ions, which we calculated in salts of our own choice.", "The values leave out spin–orbit coupling."], "structure": {"cell": {"a": 6.548}, "sites": [["Sc", "8c", 0.25, 0.25, 0.25], ["Ir", "4a", 0, 0, 0], ["Ga", "4b", 0.5, 0.5, 0.5]], "relaxed_in": "r²SCAN", "starting_structure": "a calculated one from the Alexandria database"}, "values": {"sites": {"Ir": {"isomer_shift_mm_per_s": 1.5, "quadrupole_splitting_mm_per_s": 0}}}, "ground_state": {"method": "r²SCAN", "program": "dft", "energy_above_hull_meV_per_atom": 39, "magnetic_order": "none"}, "notes_on_the_results": {"notes": ["By Löwdin's projections, Ir's d orbitals hold 8.07 electrons. These counts move charge from anions to cations, so they compare only between sites with like neighbours, and to about 0.03 electron.", "The remaining notes are on the crystal's structure and ground state.", "Another structure of this formula, one from OQMD in space group P4/mmm, lies 24 meV per atom below the crystal."]}, "run_times": {"this_property": ["r²SCAN single point with electric field gradients, 2 runs (4 atoms, 800 eV cutoff): 17 s (18×18×18 k-mesh) and 29 s (24×24×24 k-mesh) on 4 vCPUs (AMD EPYC).", "r²SCAN single point (4 atoms, 14×14×14 k-mesh): 11 s on 4 vCPUs (Intel Xeon).", "Together these used 3.8 vCPU-minutes."]}}